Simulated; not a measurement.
{"formula": "ZnAl2O4", "space_group": "Fd-3m", "property": "the elastic constants, and the bulk, shear and Young's moduli", "method": {"name": "small strains, starting from the crystal as relaxed in r²SCAN+rVV10", "program": "our DFT code", "run_in": "r²SCAN+rVV10", "as_run": ["Our DFT code strained the relaxed crystal, in r²SCAN+rVV10."], "in_general": "The cell is strained slightly along each independent direction, its atoms are relaxed, and the elastic constants are read from the stresses, in the ground state's own method and magnetic order. The moduli are Hill's means for a dense polycrystal at 0 K. They say how a perfect crystal gives at first, and nothing of when it yields or breaks. Our DFT code, VASP or ABINIT gives the forces and stresses, and our own scripts fit the constants to them. Outside our DFT code they also relax the atoms, and they correct VASP's stress for its cutoff."}, "notes": ["Our DFT code strained the relaxed crystal, in r²SCAN+rVV10."], "structure": {"origin_choice": 2, "cell": {"a": 8.062}, "sites": [["Zn", "8a", 0.125, 0.125, 0.125], ["Al", "16d", 0.5, 0.5, 0.5], ["O", "32e", 0.264, 0.264, 0.264]], "relaxed_in": "r²SCAN+rVV10", "starting_structure": "a measured one from the Crystallography Open Database"}, "values": {"bulk_modulus_in_GPa": 216, "shear_modulus_in_GPa": 110, "Young's_modulus_in_GPa": 282}, "notes_on_the_results": {"notes": ["Elastic constants in GPa (atoms relaxed under strains of about 1%): C₁₁ = 309, C₁₂ = 170, C₄₄ = 149.", "A polycrystal, by Hill's mean: bulk modulus 216 GPa, shear modulus 110 GPa, Young's modulus 282 GPa, Poisson's ratio 0.28."]}, "run_times": {"this_calculation": ["Our DFT code, r²SCAN+rVV10 relaxation in a fixed cell for the elastic constants, 2 runs (14 atoms, 5×5×5 k-mesh, 5 steps): 28 to 35 s each on 16 vCPUs.", "Our DFT code, r²SCAN+rVV10 relaxation in a fixed cell for the elastic constants (14 atoms, 5×5×5 k-mesh, 1 step): 17 s on 4 vCPUs (AMD EPYC).", "Together these used 18 vCPU-minutes."]}}